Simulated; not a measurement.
{"formula": "Rb2YbI4", "space_group": "I4/mmm", "property": "effective masses", "method": {"name": "r²SCAN+rVV10 without spin–orbit coupling or phonons, as the bare bands' conductivity masses, averaged over each edge's carriers at 300 K", "program": "The DFT code and BoltzTraP2 26.3.1"}, "notes": ["A carrier's mass is the harmonic mean over directions.", "The distance to the next band is the least at one k-point, among the states within 0.1 eV of the edge.", "A density-of-states mass gives the effective density of states at 300 K, and can lie under the conductivity mass where a band isn't parabolic.", "Spin–orbit coupling on its heavy atoms can change the masses markedly.", "Values are capped at 50 mₑ. A heavier mass is only rough, and the interpolation's noise can make it far too light.", "The remaining notes are on the crystal's structure and ground state.", "r²SCAN binds trivalent Yb too weakly, by about 0.6 eV for each Yb atom beyond its usual error, and divalent YbCl₂ by 0.4, in our tests against measurement.", "r²SCAN puts ytterbium's filled 4f states too high, so the real gap may be much wider than r²SCAN's.", "With spin–orbit coupling a gap in r²SCAN+rVV10 is usually too narrow, so it needn't be nearer the real one than the gap without."], "caution": "Some of these results are doubtful; see the notes after them.", "values": {"electron_mass_mₑ": 0.48, "electron_masses_by_direction_mₑ": {"in the ab plane": 0.32, "along c": 13}, "electron_density_of_states_mass_mₑ": 1.2, "effective_density_of_conduction_states_at_300_K_per_cm3": 3.2e+19, "conduction_bottom_at": "Γ", "distance_to_the_next_conduction_band_eV": 0.03, "hole_mass_mₑ": "over 50", "hole_masses_by_direction_mₑ": {"in the ab plane": "over 50", "along c": "over 50"}, "hole_density_of_states_mass_mₑ": 34, "effective_density_of_valence_states_at_300_K_per_cm3": 4.9e+21, "valence_top_at": "Γ", "distance_to_the_next_valence_band_eV": 0.0}, "structure": {"cell": {"a": 6.011, "c": 18.299}, "sites": [["Rb", "4e", 0, 0, 0.3632], ["Yb", "2a", 0, 0, 0], ["I", "4c", 0, 0.5, 0], ["I", "4e", 0, 0, 0.1685]], "relaxed_in": "r²SCAN+rVV10", "starting_structure": "a calculated one from the Alexandria database"}, "ground_state": {"method": "r²SCAN+rVV10", "program": "dft", "energy_above_hull_meV_per_atom": 59, "magnetic_order": "none"}, "notes_on_the_results": {"notes": ["Holes, whose edge lies at Γ: 61 mₑ in the ab plane and 1900 along c, with a harmonic mean of 89. Their density-of-states mass, with all bands and valleys, is 33.9 mₑ. At the edge's own wavevector, the next band lies 0.02 eV lower. Among the states within 0.1 eV of the edge, that vertical distance falls to zero.", "The gap of these bands, 0.99 eV, is well under HSE06's, 3.12, so their edges may be other states than the real ones, or have other shapes.", "r²SCAN+rVV10 puts ytterbium's filled 4f states too high, so the holes here may be theirs where a real crystal's aren't."], "on_the_method": {"known_error": "We have no test on bands as narrow as its holes', whose masses depend strongly on the functional, and whose real carriers often hop as small polarons."}}, "run_times": {"this_property": ["r²SCAN+rVV10 single point with band energies, 2 runs (7 atoms, 75 k-points): 16 s (bands at 20 k-points) and 23 s (bands at 52 k-points) on 4 vCPUs (Intel Xeon).", "r²SCAN+rVV10 single point with band energies, 4 runs (7 atoms, 75 k-points): from 8 s (bands at 113 k-points) to 40 s (bands at 320 k-points) on 16 vCPUs (Intel Xeon), summing to 83 s.", "BoltzTraP2, band interpolation and Boltzmann transport (7 atoms, 9 bands, 350 irreducible k-points): 9 s on 4 vCPUs (AMD EPYC).", "Together these used 25 vCPU-minutes."]}}